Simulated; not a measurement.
{"conductor": "Ir (fcc)", "boundary": "Σ5 (210)[001] symmetric tilt boundary", "disorientation_deg": 36.9, "guest": "H", "series": ["The resistance that guests add to the Σ5 (210)[001] symmetric tilt boundary of Ir (fcc)", "The resistance that H adds to conductors' grain boundaries"], "method": "Landauer transmission at zero bias between two semi-infinite perfect crystals, from plane-wave PAW DFT in our DFT code, in r²SCAN, PBEsol, LAK (the meta-GGA of Lebeda, Aschebrock and Kümmel) and PBEsol+SOC (with spin–orbit coupling), all on one structure. The junction's potential comes from a slab of 56 atoms, with about 15 Å or more of each crystal, k-points that span 38 Å or more, a Gaussian smearing of 0.1 eV and no search for lower electronic states. The program then solved that slab again with Fermi–Dirac occupations at 300 K, on k-points that it chose for an error of 1% in the resistance (512 inequivalent ones in r²SCAN, where the table of runs counts the first run's). Each crystal's potential comes from a bulk run of its own. The plane waves fade out smoothly around 570 eV in r²SCAN, 480 eV in PBEsol, 570 eV in LAK and 480 eV in PBEsol+SOC. The conductance per area, G, is averaged over the electrons' energies at 300 K, with the atoms at rest, and is summed over 1,043 inequivalent k-points in r²SCAN, which the program refined. With G₁ and G₂ the perfect crystals' ballistic conductances, the specific resistance is 1/G − (1/G₁ + 1/G₂)/2, a formula that takes the arriving electrons' directions to be randomised. 1 fΩ m² is 10⁻¹⁵ Ω m². Those sizes and methods are of the cell with 6.05 guests per nm². The clean boundary has the same cutoffs, in its own repeat.", "structure_found_by": "The clean boundary is flat, ordered and at 0 K. 5,099 trials on interatomic potentials, ranked by the learned potential PET-MAD, proposed its forms. r²SCAN relaxed the best in a periodic bicrystal, whose boundaries are about 13 Å apart, and this is the lowest that ended soundly, or the simplest that ties with it. It was then set between two perfect crystals at r²SCAN's lattice, which were held at the offset of that bicrystal's grains, and r²SCAN relaxed the 18 Å between them again, in a slab with about 7 Å or more of each. At 1.21 guests per nm², a learned potential proposed the guest's sites, r²SCAN relaxed 8 of them, and the lowest sound one was taken. Each denser cell starts from that site in a smaller repeat, with no new search, so it needn't be the lowest form at its coverage, and whether it would form wasn't calculated. Every cell was relaxed as a bicrystal with guests at one of its two boundaries, whose grains could part and slide, and then between perfect crystals as the clean one was. The guests are an ordered array, and not a random one. The dilute guest had no moment over 0.1 μB, so no cell has spin.", "tests": "On 15 ordered grain boundaries in 11 conductors, 25 Å of each crystal in the slab changed the resistance by at most 0.5%. Relaxing a region about 10 Å thicker around each of those boundaries changed its resistance by at most 2%. As a second code, SIESTA with TBtrans repeated 200 of our smaller ordered boundaries in PBEsol, on the same structures and by the same formula. Of those, 95 had a guest, and 183 were drawn at random. It gave no result on 2 more. Our DFT code's whole resistance differed from SIESTA's by a median 1.3%, and by at most 20%. In seven null tests, in which the guest was the host's own atom in a shaken supercell, the resistance came within 1.5% of the clean boundary's, and our margin for a real change is twice that. Without the refined run, what the guests add in the main method moved by a median 0.2% of the clean boundary's resistance, and by at most 3%, in 51 cells of 19 cases. A null test at copper's coherent twin was then 3.6% off, so without that run the margin is 7% at a boundary that reflects under a tenth.", "lab_check": "We found no usable measurement of what a known amount of an impurity adds to a boundary's resistance. On elemental metals' clean boundaries this method missed its lab check, as in earlier studies, since real polycrystals resisted up to several times as much.", "the_dilute_site": {"about": "In r²SCAN, PBEsol and RPBE, on r²SCAN's structures, scaled to each method's lattice, at a fixed length and at 0 K. A negative energy favours the boundary over the guest's lowest site in the bulk. In 20 tests, twice the area moved such an energy by about 0.04 eV on average (3 to 6% of the mean size), and by 0.2 eV at most. The lab check above isn't of these energies.", "sort": "an added atom", "distance_from_the_boundary's_plane_A": 0.03, "segregation_energy_eV": {"r²SCAN": -0.9, "PBEsol": -0.88, "RPBE": -0.82}}, "by_coverage": [{"guests_per_nm2": 1.21, "guests'_spacing_along_their_rows_and_between_those_A": [8.6, 9.6], "doubts": ["Some of these results are doubtful; see the notes after them."], "results": {"r²SCAN": {"specific_resistance_fOhm_m2": 0.45, "conductance_per_fOhm_m2": 1.068, "perfect_crystal's_ballistic_conductance_per_fOhm_m2": 2.05, "percent_of_channels_reflected": 48.0, "program's_estimate_of_the_k_sum's_error_in_the_conductance_percent": 0.8}, "PBEsol": {"specific_resistance_fOhm_m2": 0.442, "conductance_per_fOhm_m2": 1.08, "perfect_crystal's_ballistic_conductance_per_fOhm_m2": 2.07, "percent_of_channels_reflected": 47.8, "program's_estimate_of_the_k_sum's_error_in_the_conductance_percent": 0.8}, "LAK": {"specific_resistance_fOhm_m2": 0.477, "conductance_per_fOhm_m2": 1.029, "perfect_crystal's_ballistic_conductance_per_fOhm_m2": 2.02, "percent_of_channels_reflected": 49.1, "program's_estimate_of_the_k_sum's_error_in_the_conductance_percent": 0.8}, "PBEsol+SOC": {"specific_resistance_fOhm_m2": 0.49, "conductance_per_fOhm_m2": 0.9982, "perfect_crystal's_ballistic_conductance_per_fOhm_m2": 1.95, "percent_of_channels_reflected": 48.9, "program's_estimate_of_the_k_sum's_error_in_the_conductance_percent": 0.9}}, "clean_boundary's_specific_resistance_fOhm_m2": {"r²SCAN": 0.458, "PBEsol": 0.451, "LAK": 0.487, "PBEsol+SOC": 0.499}, "added_resistance_fOhm_m2": {"r²SCAN": -0.008, "PBEsol": -0.008, "LAK": -0.01, "PBEsol+SOC": -0.008}, "added_as_percent_of_the_clean": {"r²SCAN": -2, "PBEsol": -2, "LAK": -2, "PBEsol+SOC": -2}, "agreement": "The change is within our margin of 3% in every method.", "in_r²SCAN": {"guest's_neighbours_within_1.25_times_its_shortest_bonds_A": {"Ir": [1.81, 1.92, 1.92]}, "widening_over_the_clean_boundary_A": 0.02, "grains'_slide_from_the_start_A": 0.02, "largest_change_in_a_distance_under_3.5_A_from_the_start_A": 0.01, "guest's_Bader_charge_e": -0.04}, "notes_on_the_results": {"doubts": ["In r²SCAN and LAK and PBEsol+SOC this cell or the clean one lacks the second, refined self-consistent run, so their difference is less sure."]}}, {"guests_per_nm2": 3.03, "guests'_spacing_along_their_rows_and_between_those_A": [4.7, 7.0], "results": {"r²SCAN": {"specific_resistance_fOhm_m2": 0.443, "conductance_per_fOhm_m2": 1.075, "perfect_crystal's_ballistic_conductance_per_fOhm_m2": 2.05, "percent_of_channels_reflected": 47.6, "program's_estimate_of_the_k_sum's_error_in_the_conductance_percent": 0.8}, "PBEsol": {"specific_resistance_fOhm_m2": 0.435, "conductance_per_fOhm_m2": 1.088, "perfect_crystal's_ballistic_conductance_per_fOhm_m2": 2.06, "percent_of_channels_reflected": 47.3, "program's_estimate_of_the_k_sum's_error_in_the_conductance_percent": 0.8}, "LAK": {"specific_resistance_fOhm_m2": 0.469, "conductance_per_fOhm_m2": 1.037, "perfect_crystal's_ballistic_conductance_per_fOhm_m2": 2.02, "percent_of_channels_reflected": 48.7, "program's_estimate_of_the_k_sum's_error_in_the_conductance_percent": 0.8}, "PBEsol+SOC": {"specific_resistance_fOhm_m2": 0.484, "conductance_per_fOhm_m2": 1.004, "perfect_crystal's_ballistic_conductance_per_fOhm_m2": 1.96, "percent_of_channels_reflected": 48.7, "program's_estimate_of_the_k_sum's_error_in_the_conductance_percent": 0.8}}, "clean_boundary's_specific_resistance_fOhm_m2": {"r²SCAN": 0.458, "PBEsol": 0.451, "LAK": 0.487, "PBEsol+SOC": 0.499}, "added_resistance_fOhm_m2": {"r²SCAN": -0.015, "PBEsol": -0.016, "LAK": -0.018, "PBEsol+SOC": -0.014}, "added_as_percent_of_the_clean": {"r²SCAN": -3, "PBEsol": -3, "LAK": -4, "PBEsol+SOC": -3}, "agreement": "The change is within our margin of 3% in some of the methods.", "in_r²SCAN": {"guest's_neighbours_within_1.25_times_its_shortest_bonds_A": {"Ir": [1.81, 1.92, 1.93]}, "widening_over_the_clean_boundary_A": 0.04, "grains'_slide_from_the_start_A": 0.02, "largest_change_in_a_distance_under_3.5_A_from_the_start_A": 0.05, "guest's_Bader_charge_e": -0.03}}, {"guests_per_nm2": 6.05, "guests'_spacing_along_their_rows_and_between_those_A": [3.8, 4.3], "doubts": ["Some of these results are doubtful; see the notes after them."], "results": {"r²SCAN": {"specific_resistance_fOhm_m2": 0.438, "conductance_per_fOhm_m2": 1.08, "perfect_crystal's_ballistic_conductance_per_fOhm_m2": 2.05, "percent_of_channels_reflected": 47.3, "program's_estimate_of_the_k_sum's_error_in_the_conductance_percent": 0.8}, "PBEsol": {"specific_resistance_fOhm_m2": 0.431, "conductance_per_fOhm_m2": 1.093, "perfect_crystal's_ballistic_conductance_per_fOhm_m2": 2.07, "percent_of_channels_reflected": 47.1, "program's_estimate_of_the_k_sum's_error_in_the_conductance_percent": 0.7}, "LAK": {"specific_resistance_fOhm_m2": 0.463, "conductance_per_fOhm_m2": 1.045, "perfect_crystal's_ballistic_conductance_per_fOhm_m2": 2.02, "percent_of_channels_reflected": 48.3, "program's_estimate_of_the_k_sum's_error_in_the_conductance_percent": 0.8}, "PBEsol+SOC": {"specific_resistance_fOhm_m2": 0.484, "conductance_per_fOhm_m2": 1.005, "perfect_crystal's_ballistic_conductance_per_fOhm_m2": 1.96, "percent_of_channels_reflected": 48.7, "program's_estimate_of_the_k_sum's_error_in_the_conductance_percent": 0.9}}, "clean_boundary's_specific_resistance_fOhm_m2": {"r²SCAN": 0.458, "PBEsol": 0.451, "LAK": 0.487, "PBEsol+SOC": 0.499}, "added_resistance_fOhm_m2": {"r²SCAN": -0.02, "PBEsol": -0.02, "LAK": -0.024, "PBEsol+SOC": -0.014}, "added_as_percent_of_the_clean": {"r²SCAN": -4, "PBEsol": -4, "LAK": -5, "PBEsol+SOC": -3}, "agreement": "The change is within our margin of 3% in some of the methods.", "in_r²SCAN": {"guest's_neighbours_within_1.25_times_its_shortest_bonds_A": {"Ir": [1.79, 1.93, 1.95]}, "widening_over_the_clean_boundary_A": 0.08, "grains'_slide_from_the_start_A": 0.02, "largest_change_in_a_distance_under_3.5_A_from_the_start_A": 0.06, "guest's_Bader_charge_e": -0.03}, "notes_on_the_results": {"doubts": ["In the transmission's longer slab r²SCAN leaves a force of 0.10 eV/Å on a relaxed atom."]}}], "the_boundary": {"about": "In r²SCAN, for the clean boundary in the periodic bicrystal. A bond joins atoms within 3.28 Å. An atom is disturbed if its neighbours lie, as a root mean square, over a tenth of the shortest bond from their places in either grain.", "lattice_constants_A": [3.845, 3.845, 3.845], "energy_J_m2": 1.634, "excess_volume_A3_per_A2": 0.4, "repeat's_area_A2": 16.5, "the_boundary's_plane_is": "a mirror", "disturbed_atoms_per_nm2": 30.3, "net_bonds_missing_per_nm2": 18.2, "shortest_distances_A": {"bicrystal": {"Ir–Ir": 2.41}, "bulk": {"Ir–Ir": 2.72}}}, "structure_at_6.05_guests_per_nm2": {"guest's_place_among_the_atoms_between_counted_from_0": 10, "repeat_in_the_plane_A": [[3.845, 0.0, 0.0], [1.9225, 4.2988, 0.0]], "lower_crystal": {"fills_the_heights_below_A": 4.038, "vectors_A": [[-3.845, 0.0, 0.0], [-1.9225, -4.2988, 0.0], [-1.9225, -1.7195, 0.8598]], "atoms_A": [["Ir", 3.845, 1.304, 7.047]]}, "atoms_between_A": [["Ir", 3.846, 2.173, 4.457], ["Ir", 1.922, 0.446, 5.331], ["Ir", 1.923, 3.025, 6.191], ["Ir", 3.846, 1.315, 7.019], ["Ir", 3.846, 3.893, 7.914], ["Ir", 1.923, 2.171, 8.768], ["Ir", 3.849, 0.468, 9.61], ["Ir", 3.844, 3.031, 10.473], ["Ir", 1.913, 1.289, 11.39], ["Ir", 1.926, 3.831, 12.089], ["H", 2.232, 1.326, 13.295], ["Ir", 3.839, 2.124, 13.306], ["Ir", 1.926, 3.83, 14.52], ["Ir", 1.913, 1.289, 15.219], ["Ir", 3.844, 3.03, 16.135], ["Ir", 3.849, 0.466, 16.998], ["Ir", 1.923, 2.17, 17.839], ["Ir", 3.845, 3.892, 18.694], ["Ir", 3.846, 1.313, 19.588], ["Ir", 1.923, 3.024, 20.417], ["Ir", 1.922, 0.444, 21.277], ["Ir", 3.845, 2.172, 22.151]], "upper_crystal": {"fills_the_heights_above_A": 22.57, "vectors_A": [[3.845, 0.0, 0.0], [1.9225, 4.2988, 0.0], [1.9225, 1.7195, 0.8598]], "atoms_A": [["Ir", 1.922, 3.022, 20.42]]}}, "run_times": ["r²SCAN relaxation between two leads, in our DFT code, 2 runs (37 to 38 atoms): 56 to 76 s each on 16 vCPUs (AMD EPYC).", "r²SCAN relaxation of a bicrystal and its third vector, in our DFT code (151 atoms): 20 s on one H200.", "r²SCAN relaxation of a bicrystal and its third vector, in our DFT code (150 atoms): 14 s on one H100.", "r²SCAN relaxation between two leads, in our DFT code, 2 runs (75 to 186 atoms): 13 to 47 s each on one H200.", "transmission in our DFT code, with no result as it passed its time limit, 2 runs: 7,204 s each on one H200.", "r²SCAN transmission in our DFT code, in which at least one calculation stopped for want of memory: 876 s on 32 vCPUs (Intel Xeon).", "r²SCAN transmission in our DFT code, 3 runs (55 to 276 atoms): 196 to 612 s each on one H200.", "PBEsol transmission in our DFT code, 3 runs (55 to 276 atoms): 126 to 5,565 s each on one H200.", "LAK transmission in our DFT code, in which at least one calculation stopped for want of memory: 525 s on 32 vCPUs (AMD EPYC).", "LAK transmission in our DFT code, 3 runs (55 to 276 atoms): 198 to 592 s each on one H200.", "PBEsol+SOC transmission in our DFT code, 5 runs (55 to 276 atoms): 1,280 to 6,972 s each on one H200.", "r²SCAN relaxation of a bicrystal and its third vector, in our DFT code, 4 runs (30 to 61 atoms): 53 to 169 s each on 16 vCPUs (AMD EPYC).", "r²SCAN transmission in our DFT code (56 atoms): 21,517 s on 32 vCPUs (AMD EPYC).", "PBEsol transmission in our DFT code (56 atoms): 10,098 s on 32 vCPUs (AMD EPYC).", "LAK transmission in our DFT code (56 atoms): 23,047 s on 32 vCPUs (AMD EPYC)."]}